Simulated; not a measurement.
{"formula": "YRh3Ge2", "space_group": "P6/mmm", "property": "orbital make-up of the electronic states", "method": {"name": "r²SCAN, with Löwdin's projections of the states", "program": "our DFT code", "known_error": "In our tests on 61 crystals, our DFT code and VASP agreed within 0.05 eV on a centre and 1 point on a share nine times in ten, but another choice of orbitals often changes a share by 10 to 60% of itself, and typically moves a centre by 0.1 eV, or by 0.3 for an early metal's d and 0.7 for a metal's p."}, "notes": ["Our DFT code projects the states on free atoms' orbitals, made orthogonal by Löwdin's method, and our own script averages over energy, so counts and shares are approximate.", "A shell's centre is the mean energy of the middle 80% of its filled states, over all its element's atoms, and its marks are the means around their 10% and 90% points. Its count includes its share of the bonds, so a formally empty shell has one too.", "Energies are from the Fermi level, and states are counted down to −12 eV, or −17 for Y 4d, Ge 4s and Ge 4p. A shell may have gaps between its marks, so its centre is a mean and needn't be a level. Weight in a distant band can pull a mark far out, and the centre too.", "Densities of states are of both spins, and are converged to about 5%, except beside narrow peaks and in dips. Those at the Fermi level are averaged over about 0.1 eV, so beside a steep edge they take in its tail.", "The rest of the states lies in shells that aren't named, such as most elements' outer s, or in no orbital, as between the atoms. Most metals' empty p shells aren't projected on, so their neighbours' counts and shares take in part of that weight.", "The d shell of Y is wide enough to take in part of the neighbours' states, so its weight in the filled states and at the Fermi level can be too high."], "structure": {"cell": {"a": 5.56, "c": 3.76}, "sites": [["Y", "1a", 0, 0, 0], ["Rh", "3g", 0.5, 0, 0.5], ["Ge", "2c", "1/3", "2/3", 0]], "relaxed_in": "r²SCAN", "starting_structure": "a calculated one from the Open Quantum Materials Database"}, "values": {"filled_shells": {"Y 4d": {"electrons_per_atom": 1.9, "centre_eV": -2.71, "lower_mark_eV": -7.3, "upper_mark_eV": -0.5}, "Rh 4d": {"electrons_per_atom": 8.4, "centre_eV": -2.88, "lower_mark_eV": -5.2, "upper_mark_eV": -1.2}, "Ge 4s": {"electrons_per_atom": 1.3, "centre_eV": -9.78, "lower_mark_eV": -11.2, "upper_mark_eV": -5.1}, "Ge 4p": {"electrons_per_atom": 2.7, "centre_eV": -4.21, "lower_mark_eV": -6.4, "upper_mark_eV": -1.1}}, "states_at_the_fermi_level_per_eV_per_atom": 0.25, "mean_states_per_eV_per_atom_in_ranges_from_the_fermi_level": {"−1.5 to 0 eV": 0.65, "−0.3 to 0 eV": 0.37, "0 to 0.3 eV": 0.21, "0 to 1.5 eV": 0.57}, "shares_at_the_fermi_level_percent": {"Rh 4d": 42, "Ge 4p": 23, "Y 4d": 22, "Ge 4s": 4, "the rest": 9}, "states_at_the_fermi_level_per_eV_per_atom_of_its_element": {"Y 4d": 0.33, "Rh 4d": 0.22, "Ge 4s": 0.027, "Ge 4p": 0.18}}, "ground_state": {"method": "r²SCAN", "program": "our DFT code", "energy_above_hull_meV_per_atom": 25, "magnetic_order": "none"}, "notes_on_the_results": {"notes": ["Within 1.5 eV of the Fermi level the density of states, per eV and atom and averaged over about 0.1 eV, is highest (1.29) at the lower end of that range. Within 1.5 eV of the Fermi level it is lowest (0.21) at +0.15 eV.", "The remaining notes are on the crystal's structure and ground state.", "The crystal lies 25 meV per atom above another structure of this formula, one built by analogy with a form of YRh₃Si₂, in space group Imma."]}, "run_times": {"this_property": ["Our DFT code, r²SCAN single point with density of states (6 atoms, 640 k-points, 3,528-point k-mesh for the density of states): 33 s on 4 vCPUs (Intel Xeon)."]}}